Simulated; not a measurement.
{"formula": "TiCo3Zn2", "space_group": "Cmmm", "property": "electric field gradients and quadrupole couplings", "method": {"name": "r²SCAN", "program": "dft", "known_error": "In our tests on 74 crystals, none a known magnet or with a U, 83 quadrupole couplings lay typically 10% from the measured ones, but small ones can be far off, and in four salts with nearly degenerate d orbitals Fe's Mössbauer splittings were mostly 1.6 to 3 times too large."}, "notes": ["The gradients are for atoms at rest. Vzz is the tensor's principal value of largest size. A coupling is the size of eQVzz/h, for the isotope's tabulated quadrupole moment Q (Stone, IAEA, INDC(NDS)-0833, 2021). A site's number counts its element's sites in the structure's order.", "The gradients are those of the magnetic state, whose order, uneven filling of the orbitals or slight distortion can give a site a gradient or an asymmetry that the structure's symmetry forbids. Where it makes a site's atoms differ, the largest is given. An NQR line leaves out the hyperfine field of that order, which would split it.", "The remaining notes are on the crystal's structure and ground state.", "r²SCAN puts the magnetic metals Cr, Fe and Co too low in energy beside many of their compounds, so one that has been made can seem unstable, most of all where that element is among its competing phases.", "r²SCAN can give a metal moments that are too large, or that the real one lacks, and can choose the wrong order."], "caution": "Some of these results are doubtful; see the notes after them.", "structure": {"cell": {"a": 4.131, "b": 12.398, "c": 5.697}, "sites": [["Ti", "4i", 0, 0.1617, 0], ["Co", "4k", 0, 0, 0.2582], ["Co", "8n", 0, 0.3324, 0.2487], ["Zn", "2b", 0.5, 0, 0], ["Zn", "2c", 0.5, 0, 0.5], ["Zn", "4j", 0, 0.1693, 0.5]], "relaxed_in": "r²SCAN", "starting_structure": "a calculated one from the Alexandria database"}, "values": {"sites": {"Ti": {"Vzz_1e21_V_per_m2": -0.71, "asymmetry": 0.48, "isotope": "49Ti", "quadrupole_coupling_size_MHz": 4.26, "highest_NQR_line_MHz": 0.891}, "Co1": {"Vzz_1e21_V_per_m2": -1.87, "asymmetry": 0.13, "Vzz_axis": "at 43° to its shortest bond (to Zn)", "isotope": "59Co", "quadrupole_coupling_size_MHz": 19.0, "highest_NQR_line_MHz": 4.07}, "Co2": {"Vzz_1e21_V_per_m2": 1.47, "asymmetry": 0.69, "Vzz_axis": "at 87° to its shortest bond (to Zn)", "isotope": "59Co", "quadrupole_coupling_size_MHz": 14.9, "highest_NQR_line_MHz": 3.04}, "Zn1": {"Vzz_1e21_V_per_m2": 1.69, "asymmetry": 0.28, "isotope": "67Zn", "quadrupole_coupling_size_MHz": 4.98, "highest_NQR_line_MHz": 1.47}, "Zn2": {"Vzz_1e21_V_per_m2": -1.14, "asymmetry": 0.22, "isotope": "67Zn", "quadrupole_coupling_size_MHz": 3.36, "highest_NQR_line_MHz": 0.999}, "Zn3": {"Vzz_1e21_V_per_m2": -1.83, "asymmetry": 0.64, "isotope": "67Zn", "quadrupole_coupling_size_MHz": 5.41, "highest_NQR_line_MHz": 1.52}}}, "ground_state": {"method": "r²SCAN", "program": "dft", "energy_above_hull_meV_per_atom": 53, "magnetic_order": "antiferromagnetic"}, "notes_on_the_results": {"notes": ["By Löwdin's projections, Co1's d orbitals hold 7.99 electrons, and dxy + dx²−y² − (dxz + dyz)/2 − dz² is −0.08, with z along the axis of Vzz; Co2's d orbitals hold 7.97 electrons, and dxy + dx²−y² − (dxz + dyz)/2 − dz² is +0.07, with z along the axis of Vzz. These counts move charge from anions to cations, so they compare only between sites with like neighbours, and to about 0.03 electron. A positive imbalance makes Vzz more positive, but uneven p orbitals, which aren't counted, often outweigh it.", "At Ti, Zn1, Zn2 and Zn3, a coarser mesh of k-points may change the gradient by up to a quarter, or by 0.04 × 10²¹ V/m² where it is small.", "The remaining notes are on the crystal's structure and ground state.", "In its magnetic order, a distortion strains the crystal by up to 2.1% and shifts atoms by up to 0.01 Å, which is averaged out in the structure that is given."]}, "run_times": {"this_property": ["r²SCAN single point with electric field gradients, 2 runs (24 atoms, spin-polarised): 63 s (288 k-points) and 2.8 min (640 k-points) on 16 vCPUs (AMD EPYC).", "r²SCAN single point (24 atoms, 288 k-points, spin-polarised): 67 s on 16 vCPUs (AMD EPYC).", "Together these used 79 vCPU-minutes."]}}